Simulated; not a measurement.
{"formula": "AlCrF6", "space_group": "R-3", "property": "band gap and magnetic moments under pressure", "method": {"name": "r²SCAN+U (U = 1 eV on Cr), from cells of slightly less and more volume with the shape and atoms relaxed, at 0 K", "program": "dft", "known_error": "In our tests of r²SCAN on nine mostly stiff crystals without moments, the gap's dE/d ln V was on average 1.0 eV from the measured one and its dE/dP 7 meV per GPa, though a soft crystal's error per GPa can be many times that, and those tests say nothing of a magnet's slopes."}, "notes": ["The remaining notes are on the crystal's structure and ground state.", "In our tests on five chlorides and bromides, the gap in r²SCAN with a U was up to 1.5 eV too narrow. We have tested no fluoride, whose gap may be several eV too narrow.", "r²SCAN+U can choose the wrong magnetic order, or give one to a crystal that really has none."], "caution": "The crystal's structure or ground state is in some doubt; see the notes after the results.", "structure": {"cell": {"a": 4.907, "c": 12.886}, "sites": [["Al", "3a", 0, 0, 0], ["Cr", "3b", 0, 0, 0.5], ["F", "18f", 0.0106, 0.3953, 0.7475]], "relaxed_in": "r²SCAN+U (U = 1 eV on Cr)", "starting_structure": "a calculated one from the Alexandria database"}, "values": {"gap_slope_with_pressure_meV_per_GPa": 59.4, "gap_slope_with_log_volume_eV": -2.21, "least_direct_gap_slope_with_log_volume_eV": -2.21, "log_moment_slope_with_log_volume": -0.01, "hydrostatic_bulk_modulus_GPa": 37.2}, "ground_state": {"method": "r²SCAN+U", "program": "dft", "energy_above_hull_meV_per_atom": 6, "band_gap_eV": 3.86, "magnetic_order": "ferromagnetic", "kind_of_order_is_decided_in_this_method": false}, "notes_on_the_results": {"notes": ["With 2% less and more volume (steps of 0.02 in ln V), and the shape and atoms relaxed, in the same magnetic order, the pressure changes by +0.78 and −0.71 GPa, which is a bulk modulus of 37.2 GPa. Each 1% of volume changes a by 0.50% and c by −0.01%.", "The r²SCAN+U gap changes by +43 meV when squeezed and by −45 meV when stretched, so dE/d ln V is −2.21 eV and dE/dP is 59.4 meV per GPa.", "The gap stays direct, so the least direct gap has nearly the same slope.", "The integral of the spin density's size, which is 0.39 μB per atom, changes by +0.01% when squeezed and by −0.01% when stretched, so d ln m/d ln V is −0.01. The net moment doesn't change.", "The remaining notes are on the crystal's structure and ground state.", "The magnetic order is undecided, since the lowest states are too close to rank with confidence.", "The gap depends on the order: in r²SCAN+U and on the same k-points, another state, with opposed spins and no net moment, has a gap that is 0.16 eV wider."]}, "run_times": {"this_property": ["r²SCAN+U relaxation in a fixed cell, 5 runs (8 atoms, 432 k-points, spin-polarised): from 9 s (1 step) to 17 s (4 steps) on 16 vCPUs (AMD EPYC), summing to 62 s.", "r²SCAN+U single point with band energies, 3 runs (8 atoms, 432 k-points, bands at 41 k-points, spin-polarised): 15 to 17 s each on 4 vCPUs (AMD EPYC), summing to 47 s.", "Together these used 20 vCPU-minutes."]}}